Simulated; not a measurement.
{"formula": "BiMnVO5", "space_group": "P-1", "property": "surface energy and band edges", "of": {"face": "(0 1 0)", "termination": "O, with V at 1.68 Å beneath it as cut"}, "method": {"name": "r²SCAN+U (U = 1.7 eV on Mn and 1 eV on V) on a slab, with HSE06 for the band edges that are marked so", "program": "dft", "known_error": "Magnets with a gap are untested, and on ten faces of other crystals ionisation energies were on average 0.8 eV too low in r²SCAN and 0.4 eV off in HSE06, and up to 1.7 and 1.1 too low. No slab in those tests had a U."}, "notes": ["The slab was started in the crystal's magnetic order, and no other was tried at the face.", "The moments are sizes, for each element's outermost atoms, however deep those lie. Each is within a sphere whose radius is about 0.4 of its atom's shortest bond, so a change in that bond at the face changes the value by that alone.", "The cut isn't flat, but goes round some atoms.", "The cut breaks 5.6 Bi–O (2.37 Å) and 5.6 Mn–O (2.25 Å) bonds per nm², for the two new faces together.", "With a U, the d or f electrons at a face may have several states, and no other was sought.", "The slab is bare and stoichiometric. A learned potential (PET-OMat) chose its cut and starting positions, from which r²SCAN+U relaxed it, with its middle held. A reconstruction may have been missed.", "The remaining notes are on the crystal's structure and ground state.", "In our tests on oxides, the gap in r²SCAN with a U missed measured ones by 0.5 eV on average, and was about as often too wide as too narrow.", "r²SCAN+U can choose the wrong magnetic order, or give one to a crystal that really has none."], "structure": {"cell": {"a": 5.371, "b": 6.926, "c": 7.005, "alpha": 109.93, "beta": 107.81, "gamma": 96.54}, "sites": [["Bi", "2i", 0.0987, 0.2582, 0.0351], ["Mn", "2i", 0.3275, 0.868, 0.7252], ["V", "2i", 0.341, 0.3195, 0.6152], ["O", "2i", 0.0916, 0.2828, 0.3714], ["O", "2i", 0.2229, 0.1602, 0.7293], ["O", "2i", 0.2636, 0.9994, 0.0506], ["O", "2i", 0.3818, 0.7438, 0.4253], ["O", "2i", 0.4311, 0.5851, 0.7892]], "relaxed_in": "r²SCAN+U (U = 1.7 eV on Mn and 1 eV on V)", "starting_structure": "a calculated one from the Materials Project", "slab": {"atoms": 96, "thickness_A": 18.9, "surface_cell": {"a": 7.41, "b": 10.05, "gamma": 105.8}}}, "values": {"surface_energy_J_per_m2": 0.65, "ionisation_energy_eV": 7.02, "electron_affinity_eV": 4.89, "ionisation_energy_hse06_eV": 7.6, "electron_affinity_hse06_eV": 4.52, "gap_at_face_eV": 2.14, "tensile_surface_stress_averaged_over_directions_N_per_m": 1.3, "outer_atoms_move_out_from_slab_middle_A": {"O": -0.24}, "moment_within_spheres_of_topmost_atoms_μB": {"Mn": 4.03}, "their_moment_within_spheres_in_the_crystal_μB": {"Mn": 4.16}}, "ground_state": {"method": "r²SCAN+U", "program": "dft", "energy_above_hull_meV_per_atom": 0, "magnetic_order": "antiferromagnetic"}, "notes_on_the_results": {"notes": ["The values leave out spin–orbit coupling, which takes the crystal's gap from 2.14 to 2.09 eV, and can move both band edges."]}, "run_times": {"this_property": ["The learned potential PET-OMat, first guess at the structure, which DFT may not use (32 atoms): 16 s on 4 vCPUs (AMD EPYC).", "The learned potential PET-OMat, screening and relaxations of candidate slabs, 5 runs: from 12 s (at most 96 atoms) to 8.6 min (at most 200 atoms, 7 faces) on 16 vCPUs (Intel Xeon), summing to 20 min.", "r²SCAN+U relaxation in a fixed cell, 6 runs (spin-polarised, cell with vacuum): from 92 s (64 atoms, 6 k-points, 7 steps) to 6.7 min (192 atoms, 2 k-points, 8 steps) on 16 vCPUs (AMD EPYC), summing to 22 min.", "r²SCAN+U single point, 12 runs (spin-polarised): from 13 s (32 atoms, 24 k-points) to 6.4 min (192 atoms, 6 k-points, cell with vacuum) on 16 vCPUs (AMD EPYC), summing to 21 min.", "r²SCAN+U single point with band energies, 4 runs (spin-polarised): from 10 s (32 atoms, 18 k-points, bands at 1 k-point) to 15 min (192 atoms, 6 k-points, bands at 14 k-points, cell with vacuum) on 16 vCPUs (AMD EPYC), summing to 27 min.", "HSE06 single point with band energies (32 atoms, 18 k-points, bands at 1 k-point, spin-polarised): 1.7 min on 16 vCPUs (AMD EPYC).", "HSE06 single point, 3 runs (spin-polarised, cell with vacuum): from 69 min (64 atoms, 4 k-points) to 3.9 h (128 atoms, 2 k-points) on 32 vCPUs, summing to 7.7 h.", "Together these used 272 vCPU-hours.", "These runs were for 3 cuts of its faces together."]}}